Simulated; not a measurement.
{"formula": "BeTe", "space_group": "P-3m1", "property": "band gap", "method": {"name": "HSE06, without phonons or spin–orbit coupling, but for the values that name the coupling", "program": "dft", "known_error": "In our tests on 150 semiconductors to which it gave 1 to 4 eV, HSE06 missed the measured gap by 0.3 eV on average, and was up to about 1 eV too narrow in ionic ones."}, "notes": ["The change that spin–orbit coupling makes to the gap is from HSE06 made self-consistent with it.", "In our tests on 16 gaps under 4 eV, HSE06 with the coupling was 0.2 eV narrower than measured on average, and it can be 1 eV narrower in an ionic crystal."], "values": {"band_gap_eV": 2.58, "gap_type": "indirect", "valence_top_at": "Γ", "conduction_bottom_at": "M", "least_direct_gap_eV": 3.35, "least_direct_gap_at": "Γ", "band_gap_with_spin_orbit_eV": 2.24, "least_direct_gap_with_spin_orbit_eV": 3.02}, "measured": ["Measured on BeTe (zinc blende, F-43m): band gap 2.8 eV (300 K, indirect, optical reflection).", "Measured on BeTe (F-43m): band gap 2.8 eV (indirect).", "Measured on BeTe (zinc blende, F-43m): smallest direct gap 4.1 eV (300 K, optical reflection).", "Measured on BeTe (F-43m): smallest direct gap 4.1 eV (298 K)."], "structure": {"cell": {"a": 3.949, "c": 6.984}, "sites": [["Be", "2d", "1/3", "2/3", 0.1154], ["Te", "2d", "1/3", "2/3", 0.7552]], "relaxed_in": "r²SCAN+rVV10", "starting_structure": "a calculated one from the Alexandria database"}, "ground_state": {"method": "r²SCAN+rVV10", "program": "dft", "energy_above_hull_meV_per_atom": 108, "band_gap_eV": 2.23, "band_gap_with_spin_orbit_eV": 1.92, "magnetic_order": "none"}, "notes_on_the_results": {"notes": ["The remaining notes are on the crystal's structure and ground state.", "The crystal lies 108 meV per atom above another structure of this formula, one from the Materials Project in space group F-43m."]}, "run_times": {"this_property": ["HSE06 single point (4 atoms, 144 k-points): 9 s on 16 vCPUs (AMD EPYC).", "HSE06 single point with band energies (4 atoms, 75 k-points, bands at 1 k-point): 6 s on 16 vCPUs (AMD EPYC).", "HSE06+SOC single point with band energies (4 atoms, 75 k-points, bands at 1 k-point): 28 s on 16 vCPUs (AMD EPYC).", "Together these used 11 vCPU-minutes."]}}